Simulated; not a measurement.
{"formula": "LaNi", "space_group": "Cmcm", "property": "relaxed structure and ground state", "method": {"name": "vdW-DF2", "program": "VASP 6.6.1", "in_general": "The crystal is relaxed with density functional theory in VASP, a plane-wave PAW code, using vdW-DF2, a nonlocal van der Waals functional, with spin. DFT starts from a learned potential's guess (PET-MAD or PET-OMat) where that lies near the starting structure, and from the starting structure too where the guess goes far. A few collinear magnetic orders are tried wherever a moment survives, and the relaxation keeps the starting symmetry unless such an order lowers it. All this is at 0 K, for perfectly ordered crystals, without zero-point energy, spin–orbit coupling or a Hubbard U. VASP gives the energies, forces and stresses, and our own optimiser moves the atoms and the cell, with the stress corrected for the finite cutoff."}, "structure": {"cell": {"a": 3.961, "b": 11.266, "c": 4.535}, "sites": [["La", "4c", 0, 0.133, 0.25], ["Ni", "4c", 0, 0.4136, 0.25]], "relaxed_in": "vdW-DF2", "starting_structure": "a calculated one from the Materials Project", "before_relaxation": {"space_group": "Cmcm", "cell": {"a": 3.81, "b": 10.904, "c": 4.363}, "sites": [["La", "4c", 0, 0.1335, 0.25], ["Ni", "4c", 0, 0.4272, 0.25]]}}, "values": {"volume_Å3_per_atom": 25.29, "density_g_per_cm3": 6.49, "formation_energy_eV_per_atom": -0.499, "band_gap_eV": 0.0, "magnetic_order": "none"}, "notes_on_the_results": {"notes": ["Relaxed LaNi: space group Cmcm, 4 atoms in the primitive cell, 25.29 Å³ per atom, 6.49 g/cm³", "Neighbours: La has 7 Ni (4 at 3.06, 1 at 3.16 and 2 at 3.17 Å) and 8 La (2 at 3.76, 2 at 3.96 and 4 at 4.00 Å). Ni has 2 Ni at 2.99 Å and 7 La (4 at 3.06, 1 at 3.16 and 2 at 3.17 Å).", "Formation energy: −0.499 eV per atom, from double hcp La (space group P6_3/mmc) and ferromagnetic fcc Ni (space group Fm-3m).", "Magnetism: no moments. No lower state came from starting with parallel or opposed spins.", "Band gap (vdW-DF2): none, so it is a metal. The density of states at the Fermi level, averaged over about 0.1 eV, is 0.91 per eV per atom."]}, "run_times": {"this_calculation": ["VASP, vdW-DF2 single point, 15 runs (light settings): from 50 s (4 atoms, 240 k-points) to 6.0 min (8 atoms, 120 k-points, spin-polarised) on 16 vCPUs, summing to 44 min.", "The learned potential PET-OMat, finite-difference Hessian to precondition DFT's relaxation, 2 runs (4 atoms): 10 s each on 4 vCPUs (AMD EPYC).", "VASP, vdW-DF2 relaxation, 2 runs (4 atoms): 4.0 min (200 k-points, 5 steps) and 16 min (1,050 k-points, 6 steps) on 16 vCPUs (AMD EPYC).", "VASP, vdW-DF2 single point with band energies (4 atoms, 480 k-points, bands at 214 k-points): 3.0 min on 16 vCPUs (Intel Xeon).", "Together these used 18 vCPU-hours."]}}